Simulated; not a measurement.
{"formula": "Zn2P2Se6", "space_group": "R-3", "property": "electronic permittivity and Born charges", "method": {"name": "HSE06 perturbation theory, with the ions held, on the structure from r²SCAN+rVV10", "program": "dft", "known_error": "In our tests of HSE06 on 19 crystals without moments, the electronic permittivity was typically 2% from the measured one, and at worst 35% too low."}, "notes": ["The indices and the reflectance, at normal incidence, hold well below the gap and above the vibrations, and the polarisability is by Clausius and Mossotti's relation. A single permittivity is a mean over directions, and the single index and the reflectance follow from the mean electronic permittivity. The principal indices are listed lowest first, and the birefringence is their spread.", "Tensors have x along a and y in the plane of a and b, and a Born tensor is that of the atom at its site's listed position, with a row for each direction of the field.", "The structure's stability wasn't tested in HSE06.", "The remaining notes are on the crystal's structure and ground state.", "The gap in r²SCAN+rVV10 is typically 20 to 30% too narrow, by our tests."], "caution": "Some of these results are doubtful; see the notes after them.", "values": {"electronic_permittivity": 7.23, "refractive_index": 2.69, "principal_refractive_indices": [2.242, 2.885, 2.885], "birefringence": 0.643, "reflectance_below_the_gap": 0.209, "electronic_polarisability_Å3_per_formula_unit": 36.7, "electronic_permittivity_tensor": [[8.32, 0, 0], [0, 8.32, 0], [0, 0, 5.03]], "born_charges_e": [{"site": "Zn", "mean": 2.61, "tensor": [[3.16, 0.01, 0], [-0.01, 3.16, 0], [0, 0, 1.51]]}, {"site": "P", "mean": 1.76, "tensor": [[2.43, 0.01, 0], [-0.01, 2.43, 0], [0, 0, 0.43]]}, {"site": "Se", "mean": -1.46, "tensor": [[-2.1, -0.04, 0.29], [-0.03, -1.63, 0.03], [0.07, 0.02, -0.64]]}]}, "structure": {"cell": {"a": 6.277, "c": 20.019}, "sites": [["Zn", "6c", 0, 0, 0.1675], ["P", "6c", 0, 0, 0.4445], ["Se", "18f", 0.0035, 0.3313, 0.917]], "relaxed_in": "r²SCAN+rVV10", "starting_structure": "a calculated one from the Open Quantum Materials Database"}, "ground_state": {"method": "r²SCAN+rVV10", "program": "dft", "energy_above_hull_meV_per_atom": 0, "magnetic_order": "none"}, "notes_on_the_results": {"notes": ["Those differ slightly, which adds to the error of any difference between the runs, and can by itself fail a check.", "The field's k-mesh was a little too coarse. So HSE06's response is corrected by two thirds of the change that r²SCAN shows from that mesh to a converged one, since HSE06's electronic permittivity changed by about that share in our tests. Uncorrected, the mean electronic permittivity is 7.15.", "The remaining notes are on the crystal's structure and ground state.", "An estimate puts this formula's other structure higher. It rests on a stored DFT result in the DFT code's r²SCAN, shifted by a fit to the scale of the DFT code's r²SCAN+rVV10. Only the shift depends on a structure that a learned potential relaxed."]}, "run_times": {"this_property": ["HSE06 single point (10 atoms, 25 k-points): 11 s on 16 vCPUs (AMD EPYC).", "HSE06 DFPT permittivity and Born charges with their ground state (10 atoms, 25 k-points): 8.6 min on 16 vCPUs (AMD EPYC).", "HSE06 DFPT permittivity and Born charges with their ground state (10 atoms, 81 k-points): 18 min on 32 vCPUs (AMD EPYC).", "r²SCAN DFPT permittivity and Born charges with their ground state (10 atoms, 25 k-points): 1.7 min on 4 vCPUs (AMD EPYC).", "r²SCAN DFPT permittivity and Born charges with their ground state (10 atoms, 81 k-points): 90 s on 16 vCPUs (AMD EPYC).", "r²SCAN DFPT permittivity and Born charges with their ground state (10 atoms, 81 k-points, further k-points of its own for the field's response): 41 s on 16 vCPUs (AMD EPYC).", "Together these used 13 vCPU-hours."]}}